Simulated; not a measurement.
{"property": "charge levels of a point defect", "host": "bulk hexagonal BN", "formula": "BN", "space_group": "P6_3/mmc", "defect": "a vacancy of B", "symbol": "v_B", "method": "The defects' values and the gaps are calculated by DFT, and not measured. The main ones are the hybrid HSE06's, with PBE0's and r²SCAN's beside them where those were obtained. The program is the DFT code (and for some runs version 0.2.0), a plane-wave PAW code, at 420 eV, with one mean-value k-point in each supercell. In every functional the cell is held at the measured lattice, and the host's sites and the distances between them are r²SCAN's. At each charge r²SCAN relaxed many starts in the small cell (sites, bonds made or broken, spins and random moves), and the best of those in the main cell. HSE06 then relaxed the best few at the charges that might be stable, with further starts where a carrier might settle on one atom. PBE0, whose gap is wider, relaxed HSE06's lowest states again. Charged cells have Kumagai and Oba's correction (Phys. Rev. B 89, 195205), by our own code, with the static permittivity. Band edges are the perfect crystal's in the same functional, a hybrid's from a coarse mesh plus r²SCAN's change to a fine one, and they aren't shifted to the measured gap. As a check of the size, r²SCAN's lowest structures were relaxed again in the large cell. There is no spin–orbit coupling, dispersion term or vibrational energy. Each run's spin is collinear and fixed. Open shells with no net spin were tried only on dangling bonds in a covalent crystal, or where some moments had turned over by themselves. Holes on separate anions were mostly tried only with parallel spins, so their net spin is undecided.", "known_error": "Against 60 measured levels of pairs, most of them in Si and none a deep one in an oxide, this method's HSE06 missed by 0.09 eV on average and by at most 0.42, so close levels or spins may be in the wrong order, and 14 of the 60 came out metastable or at or beyond a band's edge. Against 18 measured binding energies HSE06 missed by 0.21 eV on average and by at most 0.74, nearly always binding too strongly. Other functionals' values weren't checked against measurements. Levels in wide-gap oxides and nitrides are probably less sure, since they move with the share of exact exchange. The large cell moved about 95% of r²SCAN's levels and bindings by 0.09 eV or less, though it tends to move a layered host's further. Searching 61 defects again, with three times the random moves, found a lower state in HSE06 for 5 of them, by 0.2 to 0.5 eV, and at 7 of 183 stable charges.", "definitions": "Each charge has the lowest sites, shape and spin that were found for it, so a level may join states on unlike sites. Levels are thermodynamic. Stable charges, structures and unlabelled values are HSE06's. A level at or just beyond an edge is of a localised state, and may lie inside the real gap, above all where HSE06's is too narrow. Another functional's values are for the same charges, from its own valence band, and may lie outside its own gap. They're left out where no such state was obtained in it, or its lowest isn't counted. A state isn't counted if a carrier has over 30% of its weight spread on the far half of the atoms, so shallow, hydrogen-like levels are missing, and such a donor or acceptor shows as charged across the gap. Nor is one in which the host breaks down at an extreme charge, by joining its anions with more holes than the parts bring or by further atoms leaving their sites, though most that have a milder charge's shape do count, as do most pairs with v_O at +2. Such states weren't searched in full. A state's energy is its cell's less the perfect cell's, with its electrons exchanged at the valence band's top and no reservoir for its atoms. Its nearest atoms are in Å from its middle. An atom's moment is the spin in its share of the cell, which can be a neighbour's dangling bond's. A small v is a vacancy.", "notes_with_values_in_HSE06_unless_they_name_another_method": ["Some of these results are doubtful; see the notes after them."], "band_gap_eV": {"HSE06": 5.55, "PBE0": 6.3, "r2SCAN": 4.79}, "stable_charges_in_HSE06": [0, -1, -2, -3], "charge_transition_levels": [{"transition": "(0/-1)", "above_valence_band_eV": {"HSE06": 1.6, "PBE0": 1.99, "r2SCAN": 1.06, "r2SCAN_in_the_large_cell": 1.1}, "below_conduction_band_in_HSE06_eV": 3.95}, {"transition": "(-1/-2)", "above_valence_band_eV": {"HSE06": 3.88, "PBE0": 4.26, "r2SCAN": 3.41, "r2SCAN_in_the_large_cell": 3.39}, "below_conduction_band_in_HSE06_eV": 1.67}, {"transition": "(-2/-3)", "above_valence_band_eV": {"HSE06": 4.68, "PBE0": 5.05, "r2SCAN": 4.32, "r2SCAN_in_the_large_cell": 4.21}, "below_conduction_band_in_HSE06_eV": 0.87}], "states": [{"method": "HSE06", "charge": 1, "stable_for_fermi_levels_eV": null, "net_spin_μB": 4, "structure": "A 3-fold site of B is empty. Its largest moments, in μB, are 1.17 on N, 1.16 on N and 0.77 on N.", "energy_eV": {"HSE06": 166.872}, "of_which_Kumagai_Oba_correction_eV": 0.216}, {"method": "HSE06", "charge": 0, "stable_for_fermi_levels_eV": [0.0, 1.6], "net_spin_μB": 1, "structure": "A 3-fold site of B is empty. Its largest moments, in μB, are 0.80 on N, 0.80 on N and -0.74 on N. With opposed moments it may be a broken-symmetry stand-in, in which case the true spin state and the gaps to other spins may differ.", "energy_eV": {"HSE06": 166.476}, "of_which_Kumagai_Oba_correction_eV": 0, "nearest_atoms": ["N -1.37 0.79 0.00", "N -0.01 -1.61 0.00", "N 1.40 0.83 -0.01"], "next_state_found": {"method": "HSE06", "higher_by_eV": {"HSE06": 0.33}, "net_spin_μB": 3, "structure": "A 3-fold site of B is empty. Its largest moments, in μB, are 0.85 on N, 0.85 on N and 0.85 on N."}}, {"method": "HSE06", "charge": -1, "stable_for_fermi_levels_eV": [1.6, 3.88], "net_spin_μB": 2, "structure": "A 3-fold site of B is empty. Its largest moments, in μB, are 0.59 on N, 0.59 on N and 0.59 on N.", "energy_eV": {"HSE06": 168.077}, "of_which_Kumagai_Oba_correction_eV": 0.403, "nearest_atoms": ["N 1.32 0.74 0.00", "N -1.32 0.74 0.00", "N 0.00 -1.55 0.00"], "next_state_found": {"method": "HSE06", "higher_by_eV": {"HSE06": 0.36}, "net_spin_μB": 0, "structure": "A 3-fold site of B is empty. Its largest moments, in μB, are -0.81 on N, 0.43 on N and 0.39 on N. With opposed moments it may be a broken-symmetry stand-in, in which case the true spin state and the gaps to other spins may differ."}}, {"method": "HSE06", "charge": -2, "stable_for_fermi_levels_eV": [3.88, 4.68], "net_spin_μB": 1, "structure": "One N lies between the sites, with 3 B at 1.43 to 1.61 Å. A 3-fold site of N is empty, 1.03 Å from the N. A 3-fold site of B is empty, 1.98 Å from the N. The two empty sites are 1.45 Å apart. Its largest moments, in μB, are 0.45 on N and 0.44 on N.", "energy_eV": {"HSE06": 171.958}, "of_which_Kumagai_Oba_correction_eV": 1.459, "nearest_atoms": ["N 0.00 -0.66 -0.66", "B 1.21 -1.17 -0.09", "B -1.22 -1.17 -0.09", "N 1.27 1.83 0.34", "N -1.27 1.83 0.34", "B 0.00 -0.40 -2.25"], "next_state_found": {"method": "HSE06", "higher_by_eV": {"HSE06": 0.38}, "net_spin_μB": 1, "structure": "A 3-fold site of B is empty. Its largest moments, in μB, are 0.46 on N and 0.43 on N."}}, {"method": "HSE06", "charge": -3, "stable_for_fermi_levels_eV": [4.68, 5.55], "net_spin_μB": 0, "structure": "A 3-fold site of B is empty. Of the host's other atoms, these have drawn together: N–B from 3.33 to 1.64 Å, B–N from 3.33 to 1.64 Å and B–N from 3.33 to 1.64 Å.", "energy_eV": {"HSE06": 176.637}, "of_which_Kumagai_Oba_correction_eV": 3.127, "nearest_atoms": ["N -1.38 -0.79 0.79", "N 1.46 -0.84 -0.85", "N 0.00 1.69 -0.85", "B -1.27 -0.73 2.42", "B 1.22 -0.75 -2.47", "B -0.04 1.43 -2.47"], "next_state_found": {"method": "HSE06", "higher_by_eV": {"HSE06": 0.08}, "net_spin_μB": 0, "structure": "One N lies between the sites, with 3 B at 1.42 to 1.62 Å. One N lies between the sites, with 3 B at 1.42 to 1.62 Å. A 3-fold site of B is empty, 1.98 Å from the N and 1.98 Å from the N. A 3-fold site of N is empty, 1.01 Å from the N and 2.92 Å from the N. A 3-fold site of N is empty, 2.92 Å from the N and 1.01 Å from the N. Those two atoms are 3.00 Å apart."}}], "search": {"charges_tried": [-5, -4, -3, -2, -1, 0, 1, 2, 3], "r2SCAN_relaxations_in_the_small_cell": 489, "r2SCAN_relaxations_in_the_main_cell": 41, "HSE06_relaxations": 28}, "host_crystal": {"lattice": "measured (Wyckoff, Crystal Structures, volume 1, 1963), with the atoms relaxed in r²SCAN", "primitive_cell_Å": ["2.5040 0.0000 0.0000", "-1.2520 2.1685 0.0000", "0.0000 0.0000 6.6610"], "atoms_Å": ["B 0.0000 1.4457 1.6652", "B 1.2520 0.7228 4.9958", "N 0.0000 1.4457 4.9958", "N 1.2520 0.7228 1.6652"], "static_permittivity_in_r2SCAN_xx_yy_zz": [6.2, 6.2, 3.1], "supercells": {"small": {"atoms": 96, "nearest_image_Å": 10}, "main": {"atoms": 168, "nearest_image_Å": 12.8, "matrix": [[-2, 3, -1], [-2, 3, 1], [5, 3, -1]], "k_point": [0.23, 0.27, 0.25]}, "large": {"atoms": 344, "nearest_image_Å": 15.9}}}, "notes_on_the_results": {"notes_with_values_in_HSE06_unless_they_name_another_method": ["v_B(-3) has a charge correction of 3.1 eV, so its energy is less sure.", "In r²SCAN, at some Fermi levels, the atoms of v_B are lower as another defect of charge +1, which isn't counted. There: One N lies 0.32 Å from a 3-fold site of B, with 2 N at 1.31 Å. A 3-fold site of N is empty, 1.64 Å from the N. Of the host's other atoms, these have drawn together: B–B from 2.50 to 2.00 Å."]}, "run_times": ["search of many r²SCAN relaxations, four at a time, in the small cell, 10 runs (95 atoms): 54 to 1,992 s each on 16 vCPUs (AMD EPYC).", "r²SCAN relaxation, in the main cell, 42 runs: 31 to 211 s each on 8 vCPUs (AMD EPYC).", "HSE06 band edges, in the primitive cell (4 atoms): 6 s on 32 vCPUs (AMD EPYC).", "r²SCAN band edges, in the primitive cell, 2 runs (4 atoms): 7 s each on 32 vCPUs (AMD EPYC).", "HSE06 relaxation, in the main cell, 29 runs: 5 to 18 s each on one H100.", "HSE06 relaxation, in the main cell, which ended unfinished, 2 runs: 20 to 21 s each on one H100.", "r²SCAN relaxation, in the large cell, 6 runs: 4 to 7 s each on one H100.", "PBE0 relaxation, in the main cell, 6 runs: 4 to 11 s each on one H100.", "PBE0 band edges, in the primitive cell (4 atoms): 7 s on 32 vCPUs (AMD EPYC)."]}